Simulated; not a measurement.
{"formula": "YHf2N3", "space_group": "P-3m1", "property": "phonon-limited electrical resistivity", "method": {"name": "Harmonic phonons and their coupling to the electrons by linear response in r²SCAN, without spin–orbit coupling, and then the Boltzmann equation, whose result our own script scales to the converged plasma energy", "program": "dft", "known_error": "In our tests it gave 0.35 to 1.6 times the measured resistivities of 37 compounds, and typically 0.85 times."}, "notes": ["The mesh of phonons stands for a supercell 14 Å wide. The electrons' smearing of 0.4 eV, with which the phonons were calculated, can hide a weak charge-density wave. For the sums over the Fermi surface, the phonons and their coupling were interpolated onto a much denser mesh.", "The resistivity that is given without an axis is the inverse of the conductivity's mean over directions, the mean free path is a mean too, and the plasma energy a root mean square.", "In our tests on 20 superconductors, λ in r²SCAN was typically 1.5 times the value inferred from experiment."], "caution": "Some of these results are doubtful; see the notes after them.", "structure": {"cell": {"a": 3.262, "c": 8.09}, "sites": [["Y", "1a", 0, 0, 0], ["Hf", "2d", "1/3", "2/3", 0.3379], ["N", "1b", 0, 0, 0.5], ["N", "2d", "1/3", "2/3", 0.8121]], "relaxed_in": "r²SCAN", "starting_structure": "a calculated one from the Open Quantum Materials Database"}, "values": {"resistivity_300K_microohm_cm": 15, "resistivity_by_axis_300K_microohm_cm": {"a": 15, "c": 15}, "resistivity_rise_300K_percent_per_K": 0.43, "resistivity_77K_microohm_cm": 1.6, "resistivity_of_8nm_wire_along_best_of_three_axes_300K_microohm_cm": 28, "current_weighted_mean_free_path_300K_nm": 7.1, "drude_lifetime_300K_fs": 6.9, "electronic_thermal_conductivity_by_wiedemann_franz_300K_W_per_m_K": 48, "plasma_energy_eV": 6.8, "plasma_energy_by_axis_eV": {"a": 6.8, "c": 6.8}, "root_mean_square_fermi_speed_1e6_m_per_s": 0.95, "states_of_both_spins_at_fermi_level_per_eV_per_atom": 0.25, "electron_phonon_coupling_lambda": 0.59, "transport_electron_phonon_coupling": 0.73, "phonon_energy_below_which_half_of_the_transport_coupling_lies_meV": 24, "phonon_energy_below_which_half_of_the_resistivity_at_77K_lies_meV": 17}, "ground_state": {"method": "r²SCAN", "program": "dft", "energy_above_hull_meV_per_atom": 16, "magnetic_order": "none"}, "notes_on_the_results": {"notes": ["In μΩ cm, the resistivity is 1207 times the transport coupling, λ_tr, over the square of the plasma energy in eV, times 0.84 for how fully 300 K excites the phonons, and times 0.96 for the rest: the current favours the states that scatter least, and the bands change within kT of the Fermi level. The rise with temperature and the value at 77 K are by Ziman's formula, which at 77 K lay 10 to 80% above the full Boltzmann equation in our tests.", "The wire is a square one along a, the best of three directions at right angles, whose walls scatter every electron diffusely. Wires in other directions may differ: in our two tests on cubic metals, they gave up to 7% more in NiAl, and about twice as much in ReO₃.", "The mean free path isn't scaled to the converged plasma energy, and its convergence with the mesh for the Fermi surface wasn't checked. With an eighth of the points on the mesh for the Fermi surface, the resistivity comes out 2% lower, and the wire's differs by 1%. The full mesh's density of states is within 3% of the converged one. The phonons' own mesh wasn't refined. At q = (0, 0, 0.5) and q = (0.5, 0, 0.5) in the reciprocal axes of the cell that is given, where a distortion would double the primitive cell, the phonons are merely interpolated, so an instability there could be missed."]}, "run_times": {"this_property": ["r²SCAN single point, 2 runs (6 atoms): 3 s (144 k-points) and 6 s (1,125 k-points) on 4 vCPUs (Intel Xeon 6975P-C).", "r²SCAN relaxation (6 atoms, 576 k-points, 4 steps): 8 s on 4 vCPUs (AMD EPYC 9R45).", "r²SCAN DFPT electron–phonon coupling with its ground state, Boltzmann resistivity and Eliashberg equations (6 atoms, 288 k-points, 36-point q-mesh, 7,776-point fine k- and q-mesh): 42 min on 60 vCPUs (Intel Xeon).", "Together these used 42 vCPU-hours."]}}